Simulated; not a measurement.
{"formula": "KTi2F7", "space_group": "P2/m", "property": "electric field gradients and quadrupole couplings", "method": {"name": "r²SCAN+U (U = 1.4 eV on Ti)", "program": "dft", "known_error": "In our tests on 74 crystals, none a known magnet or with a U, 83 quadrupole couplings lay typically 10% from the measured ones, but small ones can be far off, and in four salts with nearly degenerate d orbitals Fe's Mössbauer splittings were mostly 1.6 to 3 times too large."}, "notes": ["The gradients are for atoms at rest. Vzz is the tensor's principal value of largest size. A coupling is the size of eQVzz/h, for the isotope's tabulated quadrupole moment Q (Stone, IAEA, INDC(NDS)-0833, 2021). A site's number counts its element's sites in the structure's order.", "The gradients are those of the magnetic state, whose order, uneven filling of the orbitals or slight distortion can give a site a gradient or an asymmetry that the structure's symmetry forbids. Where it makes a site's atoms differ, the largest is given. An NQR line leaves out the hyperfine field of that order, which would split it.", "The remaining notes are on the crystal's structure and ground state.", "In our tests on five chlorides and bromides, the gap in r²SCAN with a U was up to 1.5 eV too narrow. We have tested no fluoride, whose gap may be several eV too narrow.", "r²SCAN+U can choose the wrong magnetic order, or give one to a crystal that really has none.", "A U can give moments to a compound with one d electron that really has none, as it does the metal SrVO₃, and VO₂, whose ions really pair.", "With a U, an order of the d orbitals can distort a crystal far more than it really does."], "caution": "The crystal's structure or ground state is in some doubt; see the notes after the results.", "structure": {"cell": {"a": 6.02, "b": 4.002, "c": 6.183, "beta": 116.64}, "sites": [["K", "1a", 0, 0, 0], ["Ti", "2n", 0.3085, 0.5, 0.6955], ["F", "1h", 0.5, 0.5, 0.5], ["F", "2m", 0.2975, 0, 0.6996], ["F", "2n", 0.0339, 0.5, 0.3296], ["F", "2n", 0.3374, 0.5, 0.0549]], "relaxed_in": "r²SCAN+U (U = 1.4 eV on Ti)", "starting_structure": "a calculated one from the Materials Project"}, "values": {"sites": {"K": {"Vzz_1e21_V_per_m2": -2.05, "asymmetry": 0.6, "isotope": "39K", "quadrupole_coupling_size_MHz": 2.98, "highest_NQR_line_MHz": 1.58}, "Ti": {"Vzz_1e21_V_per_m2": 7.27, "asymmetry": 0.08, "Vzz_axis": "towards a neighbouring F", "isotope": "49Ti", "quadrupole_coupling_size_MHz": 43.4, "highest_NQR_line_MHz": 9.3}, "F1": {"Vzz_1e21_V_per_m2": 10.2, "asymmetry": 0.36}, "F2": {"Vzz_1e21_V_per_m2": 8.47, "asymmetry": 0.44}, "F3": {"Vzz_1e21_V_per_m2": 4.79, "asymmetry": 0.27}, "F4": {"Vzz_1e21_V_per_m2": 4.87, "asymmetry": 0.29}}}, "ground_state": {"method": "r²SCAN+U", "program": "dft", "energy_above_hull_meV_per_atom": 3, "magnetic_order": "antiferromagnetic"}, "notes_on_the_results": {"notes": ["The remaining notes are on the crystal's structure and ground state.", "The crystal's relaxation began in space group Cmmm with 10 atoms in the primitive cell, and didn't keep that symmetry.", "The electrons with a U may settle in several states, and this is the lowest that a search found in this cell."]}, "run_times": {"this_property": ["r²SCAN+U single point with electric field gradients (20 atoms, 144 k-points, spin-polarised): 19 s on 16 vCPUs (AMD EPYC)."]}}